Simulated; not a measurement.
{"formula": "MnTiO3", "space_group": "R-3", "property": "the gap and the moments in a hybrid functional", "method": {"name": "a hybrid functional, starting from the crystal as relaxed in r²SCAN+U (U = 1.7 eV on Mn and 1.4 eV on Ti)", "program": "dft", "settings": {"hybrid": "PBE0"}, "run_in": "PBE0", "as_run": ["The DFT code calculated the crystal as relaxed in r²SCAN+U, with no atom moved and in its magnetic order, in PBE0, which has 25% exact exchange at every range, with the rest of exchange and correlation from PBE."], "in_general": "Bands and any moments are made self-consistent in the hybrid from the ground state's magnetic order, with atoms held and without spin–orbit coupling. The less a crystal screens, the more exact exchange it needs. In our tests against 125 nonmagnetic solids' measured gaps, HSE06 was mostly nearer where PBE0 gave under 5 eV, which averaged 0.5 too wide. PBE0 was nearer above. Beyond 6.5 eV both fell short. The DFT code gives the levels and the moments, and our own scripts find the band edges among them."}, "notes": ["The DFT code calculated the crystal as relaxed in r²SCAN+U, with no atom moved and in its magnetic order, in PBE0, which has 25% exact exchange at every range, with the rest of exchange and correlation from PBE."], "values": {"band_gap_by_PBE0_in_eV": 4.34}, "structure": {"cell": {"a": 5.143, "c": 14.29}, "sites": [["Mn", "6c", 0, 0, 0.1408], ["Ti", "6c", 0, 0, 0.3525], ["O", "18f", 0.015, 0.3775, 0.9227]], "relaxed_in": "r²SCAN+U (U = 1.7 eV on Mn and 1.4 eV on Ti)", "starting_structure": "a measured one from the Crystallography Open Database"}, "notes_on_the_results": {"notes": ["Band gap (PBE0): 4.34 eV, indirect, from a point near k = (0.43, −0.03, 0.73) to a point near k = (0.09, 0.39, 0.54). The least direct gap is 4.40 eV, at a point near k = (0.08, 0.4, 0.08). r²SCAN+U's own gap is 2.64 eV, and its least direct gap is 2.69 eV. Here k is in the reciprocal axes of the conventional cell.", "Moments in PBE0: Mn 4.17 (4.15 before) μB, with a net moment of 0.00 μB per formula unit."]}, "run_times": {"this_calculation": ["PBE0 single point with band energies (10 atoms, 4×4×4 k-mesh, bands at 3 k-points, spin-polarised): 51 s on 16 vCPUs (AMD EPYC)."]}}